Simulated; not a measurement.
{"formula": "GaSnF4", "space_group": "C2/m", "property": "lattice thermal conductivity", "of": {"temperature_K": 300}, "method": {"name": "harmonic phonons by finite displacements in r²SCAN", "program": "Our DFT code for the forces and phonopy 4.13 for the interpolation, with our own scripts for the force constants and sums", "known_error": "In our tests of r²SCAN, 11 of 136 crystals with a measured structure had an imaginary mode, and in 7 crystals whose lowest mode was at 20i to 73i cm⁻¹, VASP's lay within 9 cm⁻¹ of it."}, "notes": ["Wavevectors q are in the reciprocal axes of the conventional cell.", "The values leave out spin–orbit coupling.", "The remaining notes are on the crystal's structure and ground state.", "The gap of a halide in r²SCAN is typically 25 to 35% too narrow, by our tests."], "caution": "Some of these results are doubtful; see the notes after them.", "structure": {"cell": {"a": 14.558, "b": 4.039, "c": 7.294, "beta": 116.92}, "sites": [["Ga", "4i", 0.0115, 0, 0.1753], ["Sn", "4i", 0.2409, 0, 0.764], ["F", "4i", 0.0876, 0, 0.7271], ["F", "4i", 0.1388, 0, 0.4056], ["F", "4i", 0.2751, 0, 0.1202], ["F", "4i", 0.4887, 0, 0.7911]], "relaxed_in": "r²SCAN", "starting_structure": "a calculated one from the Alexandria database"}, "values": {"conductivity_W_per_m_K": null}, "ground_state": {"method": "r²SCAN", "program": "our DFT code", "energy_above_hull_meV_per_atom": 126, "magnetic_order": "none"}, "notes_on_the_results": {"notes": ["No conductivity was calculated, since the Boltzmann equation needs every phonon to be real.", "There are imaginary modes at 4 of the 6 wavevectors that were calculated. The lowest calculated mode is 40i cm⁻¹ at the zone-boundary point q = (1, 0, 0). It has 98% of its kinetic energy on Ga, and moves the atoms mostly along b. Ga moves furthest. So the crystal would distort at 0 K, unless zero-point motion prevents it. Heat can make such a structure stable, which harmonic phonons can't show."]}, "run_times": {"this_property": ["Our DFT code, r²SCAN single point, 25 runs (12 atoms, 72 k-points): 12 to 20 s each on 4 vCPUs (AMD EPYC), summing to 7.0 min.", "Our DFT code, r²SCAN single point, 72 runs (24 atoms, 36 k-points): 8 to 18 s each on 16 vCPUs, summing to 13 min.", "Our DFT code, r²SCAN DFPT permittivity and Born charges with their ground state (12 atoms, 48 k-points, further k-points of its own for the field's response): 8 s on 16 vCPUs (AMD EPYC).", "phonopy, phonon spectrum and thermal properties from given force constants (12 atoms): 5 s on 4 vCPUs (AMD EPYC).", "phonopy, phonon density of states from given force constants (12 atoms): 3 s on 4 vCPUs (AMD EPYC).", "Together these used 4.0 vCPU-hours."]}}